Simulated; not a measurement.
{"formula": "Cs3BiSb2O6", "space_group": "P-3m1", "property": "electric field gradients and quadrupole couplings", "method": {"name": "r²SCAN", "program": "dft", "known_error": "In our tests on 74 crystals, 83 quadrupole couplings of various elements lay typically 10% from the measured ones, and within 25% four times in five, though small ones can be far off."}, "notes": ["The gradients are for atoms at rest. Vzz is the tensor's principal value of largest size. A coupling is the size of eQVzz/h, for the isotope's tabulated quadrupole moment Q (Stone, IAEA, INDC(NDS)-0833, 2021, and for Bi arXiv:2503.19488). A site's number counts its element's sites in the structure's order. The gradients are calculated with harder PAW data than usual, which can change the gradients at elements other than Bi by about a tenth.", "Spin–orbit coupling is left out, which can move the gradients at and beside Bi and Sb. In our tests it moved some heavy elements' by next to nothing, and Bi's in Bi₂Se₃ by over half.", "The remaining notes are on the crystal's structure and ground state.", "The gap in r²SCAN is typically 20 to 30% too narrow, by our tests.", "With spin–orbit coupling a gap in r²SCAN is usually too narrow, so it needn't be nearer the real one than the gap without."], "structure": {"cell": {"a": 6.339, "c": 7.925}, "sites": [["Cs", "1a", 0, 0, 0], ["Cs", "2d", "1/3", "2/3", 0.3316], ["Bi", "1b", 0, 0, 0.5], ["Sb", "2d", "1/3", "2/3", 0.7874], ["O", "6i", 0.1752, 0.8248, 0.6763]], "relaxed_in": "r²SCAN", "starting_structure": "a guess, made by putting other elements into another crystal's structure, and relaxing or resizing it with learned potentials"}, "values": {"sites": {"Cs1": {"Vzz_1e21_V_per_m2": -17.3, "asymmetry": 0.0, "isotope": "133Cs", "quadrupole_coupling_size_MHz": 1.43, "highest_NQR_line_MHz": 0.307}, "Cs2": {"Vzz_1e21_V_per_m2": 11.9, "asymmetry": 0.0, "isotope": "133Cs", "quadrupole_coupling_size_MHz": 0.989, "highest_NQR_line_MHz": 0.212}, "Bi": {"Vzz_1e21_V_per_m2": 5.13, "asymmetry": 0.0, "Vzz_axis": "along c", "isotope": "209Bi", "quadrupole_coupling_size_MHz": 52.3, "highest_NQR_line_MHz": 8.72}, "Sb": {"Vzz_1e21_V_per_m2": -28.3, "asymmetry": 0.0, "isotope": "121Sb", "quadrupole_coupling_size_MHz": 371, "highest_NQR_line_MHz": 111}, "O": {"Vzz_1e21_V_per_m2": 10.4, "asymmetry": 0.01, "isotope": "17O", "quadrupole_coupling_size_MHz": 6.44, "highest_NQR_line_MHz": 1.93}}}, "ground_state": {"method": "r²SCAN", "program": "dft", "energy_above_hull_meV_per_atom": 11, "magnetic_order": "none"}, "notes_on_the_results": {"notes": ["By Löwdin's projections, Bi's p orbital along the axis of Vzz holds 0.48 electrons, and the two across it 0.50 each on average. These counts move charge from anions to cations, so they compare only between sites with like neighbours, and to about 0.03 electron. In our tests an imbalance of under 0.2 electron followed the gradient poorly."]}, "run_times": {"this_property": ["r²SCAN single point with electric field gradients (12 atoms, 144 k-points, 800 eV cutoff): 74 s on 4 vCPUs (Intel Xeon).", "r²SCAN single point (12 atoms, 144 k-points): 22 s on 4 vCPUs (Intel Xeon).", "Together these used 6.4 vCPU-minutes."]}}